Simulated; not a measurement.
{"formula": "Hg2BeTe3", "space_group": "Cmc2_1", "property": "phonon spectrum", "method": {"name": "harmonic phonons by finite displacements in r²SCAN+rVV10", "program": "The DFT code for the forces and phonopy 4.13 for the interpolation, with our own scripts for the force constants and sums", "known_error": "In our tests of r²SCAN on insulators without moments, the highest optical frequency at Γ, without any longitudinal shift, was typically 1.3% from the measured one (91 crystals) and the entropy at 298 K 1.2% (62), with nine in ten within about 6 and 4%, but one soft polar mode was 30% too low."}, "notes": ["The force constants are from frozen waves at 6 distinct wavevectors, on a superlattice that is at least 14 Å across.", "The LO–TO splitting is from Born charges and ε∞ found by perturbation theory with r²SCAN.", "The optical frequencies at Γ are without the shift of the longitudinal modes.", "The sums over the modes are given whether or not the crystal survives to each temperature, and leave out anharmonicity and thermal expansion.", "An instability between the calculated wavevectors could be missed, as could a weak one to a uniform strain.", "The Debye temperature is that of a Debye spectrum with the same mean frequency, and can lie far from the usual one, which rests on the sound waves.", "The dispersion's lines are in the reciprocal axes of the conventional cell, and run from Γ up to the wave that doubles the primitive cell. A point with * is interpolated, which is least sure for the lowest branches, and can make a real mode imaginary. At ζ = 0 the longitudinal modes have their shift for that direction.", "Wavevectors q are in the reciprocal axes of the conventional cell.", "The values leave out spin–orbit coupling.", "The remaining notes are on the crystal's structure and ground state.", "Without spin–orbit coupling, a narrow gap in r²SCAN+rVV10 of a compound of Sb, Te, Hg or Tl can be too wide as well as too narrow.", "With spin–orbit coupling a gap in r²SCAN+rVV10 is usually too narrow, so it needn't be nearer the real one than the gap without."], "values": {"has_imaginary_modes": false, "highest_frequency_cm-1": 454, "optical_frequencies_at_gamma_cm-1": [21, 22, 29, 33, 38, 40, 46, 52, 53, 72, 94, 96, 104, 113, 115, 117, 129, 129, 132, 134, 136, 137, 140, 140, 146, 147, 150, 409, 418, 419, 426, 435, 444], "highest_longitudinal_frequency_at_gamma_cm-1": 450, "frequencies_at_zone_boundary_cm-1": {"q = (1, 0, 0)": [18, 21, 26, 28, 31, 31, 34, 37, 39, 52, 55, 60, 75, 91, 99, 105, 116, 122, 125, 127, 127, 129, 130, 132, 137, 140, 142, 146, 146, 147, 402, 410, 432, 436, 437, 454], "q = (0, 0, 1/2)": [20, 20, 23, 23, 24, 24, 35, 35, 50, 50, 51, 51, 88, 88, 102, 102, 116, 116, 121, 121, 130, 130, 136, 136, 141, 141, 142, 142, 145, 145, 415, 415, 434, 434, 443, 443], "q = (1/2, 1/2, 0)": [20, 22, 26, 26, 28, 30, 34, 40, 42, 47, 54, 65, 80, 86, 105, 106, 114, 118, 122, 122, 128, 129, 133, 136, 137, 139, 142, 145, 146, 147, 404, 409, 425, 429, 448, 450], "q = (1, 0, 1/2)": [23, 23, 25, 25, 30, 30, 40, 40, 45, 45, 59, 59, 94, 94, 105, 105, 120, 120, 120, 120, 131, 131, 132, 132, 137, 137, 138, 138, 148, 148, 408, 408, 439, 439, 446, 446], "q = (1/2, 1/2, 1/2)": [24, 24, 25, 25, 28, 28, 38, 38, 46, 46, 59, 59, 95, 95, 107, 107, 116, 116, 123, 123, 131, 131, 132, 132, 135, 135, 138, 138, 149, 149, 409, 409, 439, 439, 443, 443]}, "dispersion_cm-1": {"(ζ, 0, 0)": {"ζ = 0": [0, 0, 0, 21, 22, 29, 33, 38, 40, 48, 52, 53, 72, 96, 104, 104, 113, 115, 120, 129, 129, 132, 134, 137, 138, 140, 140, 147, 148, 150, 409, 418, 419, 435, 436, 444], "ζ = 1/2*": [15, 18, 21, 25, 28, 33, 33, 37, 37, 47, 51, 53, 74, 96, 99, 105, 116, 118, 121, 126, 127, 132, 135, 137, 137, 138, 143, 144, 146, 150, 409, 410, 425, 436, 436, 449], "ζ = 1": [18, 21, 26, 28, 31, 31, 34, 37, 39, 52, 55, 60, 75, 91, 99, 105, 116, 122, 125, 127, 127, 129, 130, 132, 137, 140, 142, 146, 146, 147, 402, 410, 432, 436, 437, 454]}, "(0, ζ, 0)": {"ζ = 0": [0, 0, 0, 21, 22, 29, 33, 38, 41, 46, 52, 56, 72, 94, 103, 104, 113, 115, 117, 129, 132, 134, 136, 137, 137, 140, 141, 146, 147, 150, 409, 418, 419, 426, 435, 450], "ζ = 1/2*": [18, 20, 24, 26, 30, 31, 33, 40, 42, 48, 55, 66, 78, 90, 103, 105, 114, 118, 122, 123, 127, 130, 133, 135, 136, 139, 144, 145, 146, 147, 402, 410, 426, 429, 447, 450], "ζ = 1": [18, 21, 26, 28, 31, 31, 34, 37, 39, 52, 55, 60, 75, 91, 99, 105, 116, 122, 125, 127, 127, 129, 130, 132, 137, 140, 142, 146, 146, 147, 402, 410, 432, 436, 437, 454]}, "(0, 0, ζ)": {"ζ = 0": [0, 0, 0, 21, 22, 29, 33, 39, 40, 46, 52, 53, 80, 94, 96, 104, 114, 115, 117, 129, 130, 132, 134, 137, 140, 140, 143, 146, 147, 150, 411, 418, 426, 428, 435, 444], "ζ = 1/4*": [15, 15, 22, 23, 26, 29, 34, 38, 42, 47, 51, 52, 76, 97, 97, 104, 115, 117, 118, 123, 133, 134, 134, 134, 139, 140, 141, 145, 146, 149, 412, 417, 429, 434, 436, 445], "ζ = 1/2": [20, 20, 23, 23, 24, 24, 35, 35, 50, 50, 51, 51, 88, 88, 102, 102, 116, 116, 121, 121, 130, 130, 136, 136, 141, 141, 142, 142, 145, 145, 415, 415, 434, 434, 443, 443]}}, "density_of_states": {"bin_width_cm-1": 25, "percent_of_modes": [9, 19, 6, 6, 16, 27, 1, 0, 0, 0, 0, 0, 0, 0, 0, 0, 6, 10, 1]}, "mean_frequency_cm-1": 146, "mean_frequency_by_element_cm-1": {"Hg": 60, "Be": 415, "Te": 113}, "debye_temperature_of_the_mean_frequency_K": 279, "widest_gap_cm-1": 251, "branch_groups": [{"branches": 30, "range_cm-1": [0, 150], "kinetic_energy_percent": {"Te": 59, "Hg": 40}}, {"branches": 6, "range_cm-1": [401, 454], "kinetic_energy_percent": {"Be": 96}}], "zero_point_energy_meV_per_atom": 27.1, "vibrational_free_energy_meV_per_atom": {"50 K": 25, "100 K": 16, "200 K": -14, "298 K": -55, "600 K": -223, "1000 K": -505}, "vibrational_entropy_J_per_K_mol_atoms": {"50 K": 10.8, "100 K": 21.5, "200 K": 35.4, "298 K": 44.5, "600 K": 61.3, "1000 K": 73.9}, "isochoric_heat_capacity_J_per_K_mol_atoms": {"50 K": 12.4, "100 K": 18.0, "200 K": 21.9, "298 K": 23.3, "600 K": 24.5, "1000 K": 24.8}, "isochoric_specific_heat_at_298_K_J_per_g_K": 0.177, "mean_on_site_force_constant_N_per_m": {"Hg": 64, "Be": 94, "Te": 116}, "rms_displacement_along_one_axis_at_298_K_Å": {"Hg": 0.174, "Be": 0.124, "Te": 0.124}, "rms_displacement_along_one_axis_at_0_K_Å": {"Hg": 0.046, "Be": 0.073, "Te": 0.041}, "rms_displacement_by_axis_at_298_K_Å": {"Hg": {"a": 0.174, "b": 0.175, "c": 0.173}, "Be": {"a": 0.126, "b": 0.123, "c": 0.123}, "Te": {"a": 0.123, "b": 0.125, "c": 0.125}}}, "structure": {"cell": {"a": 13.102, "b": 7.596, "c": 7.195}, "sites": [["Hg", "8b", 0.1584, 0.1696, 0], ["Be", "4a", 0, 0.3459, 0.494], ["Te", "4a", 0, 0.3686, 0.8377], ["Te", "8b", 0.1506, 0.1866, 0.391]], "relaxed_in": "r²SCAN+rVV10", "starting_structure": "a calculated one from the Open Quantum Materials Database"}, "ground_state": {"method": "r²SCAN+rVV10", "program": "dft", "energy_above_hull_meV_per_atom": 13, "magnetic_order": "none"}, "notes_on_the_results": {"notes": ["The zone's boundary is listed only where a wave doubles the cell. The softest mode there has 80% of its kinetic energy on Hg and 20% on Te. Hg moves furthest."]}, "run_times": {"this_property": ["r²SCAN+rVV10 single point, 23 runs: from 68 s (12 atoms, 192 k-points) to 8.4 min (24 atoms, 96 k-points) on 4 vCPUs, summing to 78 min.", "r²SCAN+rVV10 single point, 60 runs: from 19 s (12 atoms, 192 k-points) to 2.7 min (24 atoms, 96 k-points) on 16 vCPUs, summing to 59 min.", "r²SCAN+rVV10 single point, 7 runs: from 3 s (12 atoms, 192 k-points) to 5 s (24 atoms, 96 k-points) on one H100 GPU, summing to 32 s.", "r²SCAN DFPT permittivity and Born charges with their ground state (12 atoms, 72 k-points, further k-points of its own for the field's response): 99 s on 16 vCPUs (AMD EPYC).", "phonopy, phonon spectrum and thermal properties from given force constants (12 atoms): 3 s on 4 vCPUs (AMD EPYC).", "phonopy, phonon density of states from given force constants (12 atoms): 2 s on 4 vCPUs (AMD EPYC).", "phonopy, phonon dispersion from given force constants (12 atoms): 1 s on 4 vCPUs (AMD EPYC).", "Together these used 21 vCPU-hours and 32 s of an H100."]}}